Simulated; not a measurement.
{"formula": "LaNi5Si3", "space_group": "Cmcm", "property": "orbital make-up of the electronic states", "method": {"name": "r²SCAN, with Löwdin's projections of the states", "program": "our DFT code", "known_error": "In our tests on 61 crystals, our DFT code and VASP agreed within 0.05 eV on a centre and 1 point on a share nine times in ten, but another choice of orbitals often changes a share by 10 to 60% of itself, and typically moves a centre by 0.1 eV, or by 0.3 for an early metal's d and 0.7 for a metal's p."}, "notes": ["Our DFT code projects the states on free atoms' orbitals, made orthogonal by Löwdin's method, and our own script averages over energy, so counts and shares are approximate.", "A shell's centre is the mean energy of the middle 80% of its filled states, over all its element's atoms, and its marks are the means around their 10% and 90% points. Its count includes its share of the bonds, so a formally empty shell has one too.", "Energies are from the Fermi level, and states are counted down to −12 eV, or −17 for La 5d and Si 3p. A shell may have gaps between its marks, so its centre is a mean and needn't be a level. Weight in a distant band can pull a mark far out, and the centre too.", "Densities of states are of both spins, and are converged to about 5%, except beside narrow peaks and in dips. Those at the Fermi level are averaged over about 0.1 eV, so beside a steep edge they take in its tail.", "The rest of the states lies in shells that aren't named, such as most elements' outer s, or in no orbital, as between the atoms. Most metals' empty p shells aren't projected on, so their neighbours' counts and shares take in part of that weight.", "The d shell of La is wide enough to take in part of the neighbours' states, so its weight in the filled states and at the Fermi level can be too high.", "The f shell of La is empty in the free atom, so its count is mixed in from other states, and its weight in the filled states and at the Fermi level depends much on the projection."], "values": {"filled_shells": {"La 5d": {"electrons_per_atom": 2.3, "centre_eV": -2.89, "lower_mark_eV": -7.8, "upper_mark_eV": -0.5}, "La 4f": {"electrons_per_atom": 0.2, "centre_eV": -1.99, "lower_mark_eV": -5.2, "upper_mark_eV": -0.3}, "Ni 3d": {"electrons_per_atom": 8.9, "centre_eV": -2.36, "lower_mark_eV": -4.2, "upper_mark_eV": -1.1}, "Si 3p": {"electrons_per_atom": 3.1, "centre_eV": -3.95, "lower_mark_eV": -6.8, "upper_mark_eV": -1.1}}, "states_at_the_fermi_level_per_eV_per_atom": 0.42, "mean_states_per_eV_per_atom_in_ranges_from_the_fermi_level": {"−1.5 to 0 eV": 0.89, "−0.3 to 0 eV": 0.45, "0 to 0.3 eV": 0.56, "0 to 1.5 eV": 0.44}, "shares_at_the_fermi_level_percent": {"Ni 3d": 55, "Si 3p": 23, "La 5d": 12, "La 4f": 2, "the rest": 9}, "states_at_the_fermi_level_per_eV_per_atom_of_its_element": {"La 5d": 0.46, "La 4f": 0.058, "Ni 3d": 0.42, "Si 3p": 0.29}}, "structure": {"cell": {"a": 3.697, "b": 11.688, "c": 11.613}, "sites": [["La", "4c", 0, 0.164, 0.25], ["Ni", "4a", 0, 0, 0], ["Ni", "8f", 0, 0.196, 0.5658], ["Ni", "8f", 0, 0.4496, 0.1455], ["Si", "4c", 0, 0.8898, 0.25], ["Si", "8f", 0, 0.3835, 0.5354]], "relaxed_in": "r²SCAN", "starting_structure": "a calculated one from the Alexandria database"}, "ground_state": {"method": "r²SCAN", "program": "our DFT code", "energy_above_hull_meV_per_atom": 0, "magnetic_order": "none"}, "notes_on_the_results": {"notes": ["Within 1.5 eV of the Fermi level the density of states, per eV and atom and averaged over about 0.1 eV, is highest (2.23) at the lower end of that range. Within 1.5 eV of the Fermi level it is lowest (0.29) at +1.00 eV."]}, "run_times": {"this_property": ["Our DFT code, r²SCAN single point with density of states (18 atoms, 300 k-points, 2,166-point k-mesh for the density of states): 95 s on 16 vCPUs (AMD EPYC)."]}}